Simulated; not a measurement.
{"formula": "NaFePO4", "space_group": "Pnma", "property": "effective masses", "method": {"name": "r²SCAN+U without spin–orbit coupling or phonons, as the bare bands' conductivity masses, averaged over each edge's carriers at 300 K", "program": "The DFT code and BoltzTraP2 26.3.1"}, "notes": ["A carrier's mass is the harmonic mean over directions.", "The distance to the next band is the least at one k-point, among the states within 0.1 eV of the edge.", "The moments are held in their order, which a real crystal may have lost at 300 K. Another order, even of nearly the same energy, can halve or double a heavy mass.", "Values are capped at 50 mₑ. A heavier mass is only rough, and the interpolation's noise can make it far too light.", "These masses can depend strongly on the U, and with the same U two codes differed by a quarter in one of our tests. Real carriers in such a crystal may hop as small polarons, which are left out.", "Coordinates of k are in the reciprocal axes of the conventional cell.", "The remaining notes are on the crystal's structure and ground state.", "In our tests on oxides, the gap in r²SCAN with a U missed measured ones by 0.5 eV on average, and was about as often too wide as too narrow.", "r²SCAN+U can choose the wrong magnetic order, or give one to a crystal that really has none."], "caution": "Some of these results are doubtful; see the notes after them.", "values": {"electron_mass_mₑ": 11, "electron_masses_by_direction_mₑ": {"along b": 4.9, "along c": 25, "along a": 28}, "electron_density_of_states_mass_mₑ": 9.5, "effective_density_of_conduction_states_at_300_K_per_cm3": 7.3e+20, "conduction_bottom_at": "Γ", "distance_to_the_next_conduction_band_of_its_spin_eV": 0.13, "hole_mass_mₑ": 29, "hole_masses_by_direction_mₑ": {"along b": 9.8, "along c": "over 50", "along a": "over 50"}, "hole_density_of_states_mass_mₑ": 23, "effective_density_of_valence_states_at_300_K_per_cm3": 2.8e+21, "valence_top_at": "zone-boundary point k = (0.5, 0, 0.5)", "distance_to_the_next_valence_band_of_its_spin_eV": 0.0}, "structure": {"cell": {"a": 9.005, "b": 6.854, "c": 5.034}, "sites": [["Na", "4c", 0.1499, 0.25, 0.4707], ["Fe", "4a", 0, 0, 0], ["P", "4c", 0.3245, 0.25, 0.9664], ["O", "4c", 0.1519, 0.25, 0.9557], ["O", "4c", 0.3838, 0.25, 0.2543], ["O", "8d", 0.1204, 0.5673, 0.3203]], "relaxed_in": "r²SCAN+U (U = 2.5 eV on Fe)", "starting_structure": "a measured one from the Crystallography Open Database"}, "ground_state": {"method": "r²SCAN+U", "program": "dft", "energy_above_hull_meV_per_atom": 0, "magnetic_order": "antiferromagnetic"}, "notes_on_the_results": {"notes": ["The conduction band comes within 0.02 eV of its bottom at the zone-boundary point k = (0, 0, 0.5) too.", "The valence band comes within 0.02 eV of its top at the zone-boundary point k = (0, 0, 0.5) too.", "Holes, whose edge lies at the zone-boundary point k = (0.5, 0, 0.5): 9.77 mₑ along b, 810 along c and over 3100 along a, with a harmonic mean of 28.9. Their band comes within 0.02 eV of that edge at the zone-boundary point k = (0, 0, 0.5), where the gap counts as direct. Their density-of-states mass, with all bands and valleys, is 22.9 mₑ. At the edge's own wavevector, the next band of its spin lies 0.23 eV lower. Among the states within 0.1 eV of the edge, that vertical distance falls to zero.", "HSE06 puts the valence top at Γ, so the holes' masses may differ from these.", "A check of the slopes at some points suggests that the interpolation makes the holes about 9% too light.", "The remaining notes are on the crystal's structure and ground state.", "The lowest calculated mixture of competing phases rests on the fitted energy of Fe, with which that metal's compounds are usually off by 0.1 eV for each of its atoms, and seldom by over 0.3. Alloys and other metal-rich compounds of Fe are left out in r²SCAN+U, and one of them might lower the mixture."], "on_the_method": {"known_error": "We have no test on magnets or on bands as narrow as its electrons' and holes', whose masses depend strongly on the functional and the U, and whose real carriers often hop as small polarons."}}, "run_times": {"this_property": ["r²SCAN+U single point with band energies, 5 runs (28 atoms, 144 k-points, spin-polarised): from 36 s (bands at 58 k-points) to 82 s (bands at 320 k-points) on 16 vCPUs (AMD EPYC), summing to 4.8 min.", "BoltzTraP2, band interpolation and Boltzmann transport (28 atoms, 14 bands, 314 irreducible k-points): 11 s on 4 vCPUs (AMD EPYC).", "Together these used 78 vCPU-minutes."]}}